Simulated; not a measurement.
{"molecule": "HfPhCl3", "what": "How trichloro(phenyl)hafnium ionises, takes up an electron and breaks into ions, in the gas", "formula": "C6H5Cl3Hf", "ligands": {"Ph": "phenyl"}, "about": "Each species is calculated as one molecule in vacuum, in its lowest form found. Molecules are chosen to fill series, and some have never been made.", "series": ["The ions of MPhCl3, in the gas", "The ions of HfCl3X, in the gas", "Ions by the loss of Ph from MPhCl3, in the gas", "Ions by the loss of X from HfCl3X, in the gas", "Ions by the loss of Cl from MPhCl3, in the gas", "Ions by the loss of Cl from HfCl3X, in the gas"], "method": {"program": "PySCF 2.15.1, with density fitting. Our own code converges most of its orbitals, by direct minimisation, moves the atoms, and does some of its sums in a faster order.", "structures": "Relaxed in ωB97X-D3(BJ) and def2-TZVP (def2-SVP on C and H past 12 atoms), with core potentials beyond Kr, and with diffuse s and p functions for an anion. Differences of its forces gave the harmonic vibrations. Hirshfeld's charges and spins rest on spherical, spin-restricted Hartree–Fock atoms in their ground configurations, with fractional fillings.", "search": "A neutral's shapes, conformers and spins were searched with the learned potential OrbMol-v2, and then with DFT. Each ion was relaxed in its likely spins, first in def2-SVP, from the neutral's structure, from forms that the potential proposed and, with up to 8 atoms, from stretched and bent ones. It's the lowest form that any start reached, even if its bonds changed. Other isomers weren't searched for, and may lie lower.", "energies": "Differences of single points on those structures, with all electrons and scalar relativity (X2C), in x2c-TZVPPall with diffuse s, p and d functions (on H, x2c-TZVPall with a diffuse s). Each electronic state is the lowest found in ωB97X-D3(BJ), and the other methods start from it. Open shells are unrestricted, and so is a singlet where that was found to lower it. The main method is ωB97M-V, whose VV10 term is added after convergence, and B2GP-PLYP is a double hybrid. Each species has the spin that is lowest in ωB97M-V, unless all three other functionals put another lower. PBE0, and r²SCAN more so, tend to spread a hole or an extra electron too widely, which makes such ions too stable. An anion counts only if it holds its electron, in ωB97M-V and at its own structure, since the energy of one that doesn't depends on the basis.", "shared_terms": "Every method's value includes the same spin–orbit shift, from two-component X2C with Boettger's screening, in a split-valence basis, with 30% exact and 70% non-collinear Slater exchange, whose spin part is scaled where a transition metal's spin would otherwise change. In tests that scaling itself lowered a state by up to 0.14 eV (2% of an ionisation energy), and which states had it isn't recorded. The shift can also miss much of a degenerate level's lowering, which matters most in small radicals of heavy metals. Adiabatic values and thresholds are for 0 K, with the same unscaled zero-point energies. Vertical ones have none. An affinity is positive where the anion lies below the neutral.", "neutrals_whose_search_was_refined_in_PBE0-D3(BJ)_in_dft": ["HfPhCl3", "HfCl3", "Ph"]}, "checks_against_measurements": ["On 24 measured vertical ionisation energies of transition metals' compounds (d⁰ and d¹⁰ halides and oxides, metallocenes and two carbonyls), ωB97M-V is off by a mean of 0.22 eV (2.3%), which passes the limit of 5% that was set beforehand, as do its trends. It had no case like this one, so this counts as unchecked.", "On 23 measured adiabatic ionisation energies of transition metals' compounds (small oxides, carbonyls, Cp compounds and three monofluorides), ωB97M-V is off by a mean of 0.22 eV (2.9%), which passes the limit of 5% that was set beforehand, as do its trends. It had no case like this one, so this counts as unchecked.", "On 36 measured adiabatic electron affinities of transition metals' compounds (mostly oxides and carbonyls, with only two halides), ωB97M-V is off by a mean of 0.20 eV (9.8%), which passes the limit of 12% that was set beforehand, as do its trends. It had no case like this one, so this counts as unchecked.", "On 14 measured vertical detachment energies (two thirds of them of metal halides' closed-shell anions), ωB97M-V is off by a mean of 0.13 eV (2.7%), but that is too few to judge. It gave no value for 1 more. Its mean signed error is -2.0%, and its largest is 0.22 eV. Its differences between related molecules are 17% off, and 5 of the 5 that are clearly not zero have the right sign. The other methods' mean errors are PBE0-D3(BJ) 11.1% on 14, r²SCAN-D4 15.0% on 14, B2GP-PLYP-D3(BJ) 5.4% on 14, CCSD(T) 1.2% on 14.", "On 16 measured thresholds of dissociative ionisation (of halomethanes, three hydrides and three carbonyls), ωB97M-V is off by a mean of 0.25 eV (2.1%), which passes the limit of 3% that was set beforehand, as do its trends. It had no case like this one, so this counts as unchecked.", "Vertical affinities and the other thresholds have no check of their own."], "check_of_the_search": "120 of these molecules, of up to 25 atoms, were drawn at random and calculated again from other starts, with twice the search. Of 63 main-group ones, 59 kept their ionisation energies and adiabatic affinity within 0.05 eV (about 0.5% of an ionisation energy), and in 1 a value changed by over 0.2 eV or only one search found the ion. Of 57 with a transition metal, 54 kept their ionisation energies and adiabatic affinity within 0.05 eV (about 0.5% of an ionisation energy), and in none a value changed by over 0.2 eV or only one search found the ion.", "check_in_a_second_code": "Psi4 1.11 repeated ωB97M-V's single points for 56 small molecules drawn at random, from its own first guess and with no search for the electronic state. Of 99 adiabatic ionisation energies and affinities, 88 agree within 0.02 eV (about 0.2% of an ionisation energy, or 1% of an affinity), and 9 differ by over 0.1 eV. In 8 of those Psi4's total energies are the higher, as they would be if it stopped in a higher state. The median difference is 0.3 meV. ", "ionisation": {"vertical_ionisation_energy": {"eV": {"ωB97M-V": 9.41, "PBE0-D3(BJ)": 9.35, "r²SCAN-D4": 9.27, "B2GP-PLYP-D3(BJ)": 9.48}, "agreement": "They agree on its sign, and span 0.21 eV (2% of ωB97M-V's).", "of_which_eV": {"spin–orbit": 0.0}}, "adiabatic_ionisation_energy": {"eV": {"ωB97M-V": 8.99, "PBE0-D3(BJ)": 8.86, "r²SCAN-D4": 8.74, "B2GP-PLYP-D3(BJ)": 8.96}, "agreement": "They agree on its sign, and span 0.25 eV (3% of ωB97M-V's).", "of_which_eV": {"zero-point": -0.04, "spin–orbit": 0.02}}, "the_ion's_relaxation_from_the_neutral's_structure_in_ωB97M-V_eV": -0.4, "the_orbital_that_is_emptied_in_ωB97M-V": {"percent_on": {"C 2p": 93}, "rms_radius_Å": 2.0, "without_that_electron_it_is_a": "doublet"}}, "attachment": {"vertical_electron_affinity": {"eV": {"ωB97M-V": 0.69, "PBE0-D3(BJ)": 0.8, "r²SCAN-D4": 0.83, "B2GP-PLYP-D3(BJ)": 0.57}, "agreement": "They agree on its sign, and span 0.26 eV (38% of ωB97M-V's).", "of_which_eV": {"spin–orbit": 0.02}}, "adiabatic_electron_affinity": {"eV": {"ωB97M-V": 0.98, "PBE0-D3(BJ)": 0.94, "r²SCAN-D4": 0.96, "B2GP-PLYP-D3(BJ)": 0.85}, "agreement": "They agree on its sign, and span 0.13 eV (13% of ωB97M-V's).", "of_which_eV": {"zero-point": 0.04, "spin–orbit": -0.01}}, "anion's_vertical_detachment_energy": {"eV": {"ωB97M-V": 1.83, "PBE0-D3(BJ)": 1.82, "r²SCAN-D4": 1.85, "B2GP-PLYP-D3(BJ)": 1.7}, "agreement": "They agree on its sign, and span 0.15 eV (8% of ωB97M-V's).", "of_which_eV": {"spin–orbit": 0.02}}, "the_ion's_relaxation_from_the_neutral's_structure_in_ωB97M-V_eV": -0.28, "the_extra_electron's_orbital_in_the_relaxed_anion_in_ωB97M-V": {"percent_on": {"Hf 5d": 63, "Hf 6s": 14, "C 2p": 7, "Cl 3p": 7, "beyond the free atoms' filled and partly filled shells": 9}, "rms_radius_Å": 1.9, "without_that_electron_it_is_a": "singlet"}}, "breaking": {"a_threshold_is": "The least energy that an electron has to bring, for two parts at rest in their lowest forms. An ion can appear later than that, since no barrier or rate of breaking is calculated, and attachment happens only at the molecule's resonances, which aren't calculated either. A negative threshold means that the step gives out energy. To break a bond into neutrals or an ion pair, an electron usually has to excite the molecule first, which can take several eV more than the energy given. Only the breaks that are listed were calculated, and another, such as one within a ligand or the loss of H2 or HX, may need less.", "breaks": [{"parts": [{"species": "HfCl3", "name": "hafnium trichloride", "spins": {"HfCl3": "doublet", "HfCl3⁺": "singlet", "HfCl3⁻": "singlet"}, "in_ωB97M-V_eV": {"adiabatic ionisation energy": 7.78, "adiabatic electron affinity": 1.34}}, {"species": "Ph", "name": "phenyl radical", "spins": {"Ph": "doublet", "Ph⁺": "singlet", "Ph⁻": "singlet"}, "in_ωB97M-V_eV": {"adiabatic ionisation energy": 8.08, "adiabatic electron affinity": 1.12}}], "thresholds": [{"bond dissociation energy at 0 K": "HfPhCl3 → HfCl3 + Ph", "eV": {"ωB97M-V": 3.86, "PBE0-D3(BJ)": 3.75, "r²SCAN-D4": 3.63, "B2GP-PLYP-D3(BJ)": 3.99}, "agreement": "They agree on its sign, and span 0.36 eV (9% of ωB97M-V's).", "of_which_eV": {"zero-point": -0.08, "spin–orbit": 0.07}}, {"dissociative ionisation": "e⁻ + HfPhCl3 → HfCl3⁺ + Ph + 2 e⁻", "eV": {"ωB97M-V": 11.64, "PBE0-D3(BJ)": 11.51, "r²SCAN-D4": 11.41, "B2GP-PLYP-D3(BJ)": 11.74}, "agreement": "They agree on its sign, and span 0.33 eV (3% of ωB97M-V's).", "of_which_eV": {"zero-point": -0.07, "spin–orbit": 0.05}, "dissociation_energy_of_HfPhCl3⁺_into_these_in_ωB97M-V_eV": 2.64}, {"dissociative ionisation": "e⁻ + HfPhCl3 → HfCl3 + Ph⁺ + 2 e⁻", "eV": {"ωB97M-V": 11.94, "PBE0-D3(BJ)": 12.0, "r²SCAN-D4": 11.87, "B2GP-PLYP-D3(BJ)": 12.15}, "agreement": "They agree on its sign, and span 0.28 eV (2% of ωB97M-V's).", "of_which_eV": {"zero-point": -0.14, "spin–orbit": 0.07}, "dissociation_energy_of_HfPhCl3⁺_into_these_in_ωB97M-V_eV": 2.94}, {"dissociative attachment": "e⁻ + HfPhCl3 → HfCl3⁻ + Ph", "eV": {"ωB97M-V": 2.52, "PBE0-D3(BJ)": 2.56, "r²SCAN-D4": 2.52, "B2GP-PLYP-D3(BJ)": 2.66}, "agreement": "They agree on its sign, and span 0.14 eV (6% of ωB97M-V's).", "of_which_eV": {"zero-point": -0.1, "spin–orbit": 0.05}, "dissociation_energy_of_HfPhCl3⁻_into_these_in_ωB97M-V_eV": 3.5}, {"dissociative attachment": "e⁻ + HfPhCl3 → HfCl3 + Ph⁻", "eV": {"ωB97M-V": 2.73, "PBE0-D3(BJ)": 2.84, "r²SCAN-D4": 2.77, "B2GP-PLYP-D3(BJ)": 2.93}, "agreement": "They agree on its sign, and span 0.20 eV (7% of ωB97M-V's).", "of_which_eV": {"zero-point": -0.15, "spin–orbit": 0.07}, "dissociation_energy_of_HfPhCl3⁻_into_these_in_ωB97M-V_eV": 3.71}, {"ion pair": "e⁻ + HfPhCl3 → HfCl3⁺ + Ph⁻ + e⁻", "eV": {"ωB97M-V": 10.51, "PBE0-D3(BJ)": 10.59, "r²SCAN-D4": 10.55, "B2GP-PLYP-D3(BJ)": 10.68}, "agreement": "They agree on its sign, and span 0.17 eV (2% of ωB97M-V's).", "of_which_eV": {"zero-point": -0.13, "spin–orbit": 0.05}}]}, {"parts": [{"species": "HfPhCl2", "name": "dichloro(phenyl)hafnium", "spins": {"HfPhCl2": "doublet", "HfPhCl2⁺": "singlet", "HfPhCl2⁻": "singlet"}, "in_ωB97M-V_eV": {"adiabatic ionisation energy, to HfPhCl2⁺ (rearranged)": 6.63, "adiabatic electron affinity": 1.08}, "notes": ["HfPhCl2⁺ has 1 new Hf–C contact at a bonding distance (2.44 Å) and 1 new Hf–H contact at a bonding distance (2.22 Å).", "In the search's def2-SVP, the lowest form with the neutral's bonds is a singlet 0.2 eV higher, which may not be a minimum."]}, {"species": "Cl", "name": "chlorine atom", "spins": {"Cl": "doublet", "Cl⁺": "triplet", "Cl⁻": "singlet"}, "in_ωB97M-V_eV": {"adiabatic ionisation energy": 12.99, "adiabatic electron affinity": 3.59}}], "thresholds": [{"bond dissociation energy at 0 K": "HfPhCl3 → HfPhCl2 + Cl", "eV": {"ωB97M-V": 5.39, "PBE0-D3(BJ)": 5.34, "r²SCAN-D4": 5.4, "B2GP-PLYP-D3(BJ)": 5.43}, "agreement": "They agree on its sign, and span 0.09 eV (2% of ωB97M-V's).", "of_which_eV": {"zero-point": -0.05, "spin–orbit": -0.02}}, {"dissociative ionisation": "e⁻ + HfPhCl3 → HfPhCl2⁺ (rearranged) + Cl + 2 e⁻", "eV": {"ωB97M-V": 12.02, "PBE0-D3(BJ)": 11.94, "r²SCAN-D4": 11.99, "B2GP-PLYP-D3(BJ)": 12.02}, "agreement": "They agree on its sign, and span 0.08 eV (1% of ωB97M-V's).", "of_which_eV": {"zero-point": -0.05, "spin–orbit": -0.05}, "dissociation_energy_of_HfPhCl3⁺_into_these_in_ωB97M-V_eV": 3.03}, {"dissociative ionisation": "e⁻ + HfPhCl3 → HfPhCl2 + Cl⁺ + 2 e⁻", "eV": {"ωB97M-V": 18.38, "PBE0-D3(BJ)": 18.31, "r²SCAN-D4": 18.42, "B2GP-PLYP-D3(BJ)": 18.32}, "agreement": "They agree on its sign, and span 0.11 eV (1% of ωB97M-V's).", "of_which_eV": {"zero-point": -0.05, "spin–orbit": 0.0}, "dissociation_energy_of_HfPhCl3⁺_into_these_in_ωB97M-V_eV": 9.39}, {"dissociative attachment": "e⁻ + HfPhCl3 → HfPhCl2⁻ + Cl", "eV": {"ωB97M-V": 4.31, "PBE0-D3(BJ)": 4.34, "r²SCAN-D4": 4.36, "B2GP-PLYP-D3(BJ)": 4.36}, "agreement": "They agree on its sign, and span 0.05 eV (1% of ωB97M-V's).", "of_which_eV": {"zero-point": -0.08, "spin–orbit": -0.04}, "dissociation_energy_of_HfPhCl3⁻_into_these_in_ωB97M-V_eV": 5.29}, {"dissociative attachment": "e⁻ + HfPhCl3 → HfPhCl2 + Cl⁻", "eV": {"ωB97M-V": 1.81, "PBE0-D3(BJ)": 1.82, "r²SCAN-D4": 1.83, "B2GP-PLYP-D3(BJ)": 1.93}, "agreement": "They agree on its sign, and span 0.12 eV (7% of ωB97M-V's).", "of_which_eV": {"zero-point": -0.05, "spin–orbit": 0.02}, "dissociation_energy_of_HfPhCl3⁻_into_these_in_ωB97M-V_eV": 2.79}, {"ion pair": "e⁻ + HfPhCl3 → HfPhCl2⁺ (rearranged) + Cl⁻ + e⁻", "eV": {"ωB97M-V": 8.44, "PBE0-D3(BJ)": 8.42, "r²SCAN-D4": 8.42, "B2GP-PLYP-D3(BJ)": 8.51}, "agreement": "They agree on its sign, and span 0.09 eV (1% of ωB97M-V's).", "of_which_eV": {"zero-point": -0.05, "spin–orbit": -0.01}}]}], "notes": ["In ωB97M-V the lowest dissociative ionisation here is e⁻ + HfPhCl3 → HfCl3⁺ + Ph + 2 e⁻, at 11.64 eV. It's the lowest in the other methods too.", "In ωB97M-V the lowest dissociative attachment here is e⁻ + HfPhCl3 → HfPhCl2 + Cl⁻, at 1.81 eV. It's the lowest in the other methods too."]}, "structures": [{"species": "HfPhCl3", "spin": "singlet", "in_ωB97X-D3(BJ)": {"parts": [{"part": "Hf", "count": 1, "Hirshfeld_charge_e": 0.67}, {"part": "Ph", "count": 1, "distances_Å": {"Hf–C": 2.171}, "Hirshfeld_charge_e": -0.12}, {"part": "Cl", "count": 3, "distances_Å": {"Hf–Cl": 2.328}, "Hirshfeld_charge_e": -0.18}], "angles_degrees": {"C–Hf–Cl": [106, 107], "Cl–Hf–Cl": [111, 112, 113]}, "zero_point_energy_eV": 2.569, "atoms_Å": "Hf 0.000 0.000 0.000; C 2.738 -0.053 1.416; C 4.084 -0.329 1.657; C 4.828 -1.032 0.706; C 4.226 -1.459 -0.480; C 2.878 -1.183 -0.716; C 2.107 -0.475 0.228; H 2.174 0.503 2.176; H 4.556 0.005 2.586; H 5.884 -1.248 0.890; H 4.810 -2.010 -1.223; H 2.423 -1.524 -1.652; Cl -0.619 -0.714 -2.127; Cl -0.192 2.304 0.273; Cl -1.131 -1.141 1.685"}}, {"species": "HfPhCl3⁺", "spin": "doublet", "⟨S²⟩_in_ωB97M-V": 0.75, "starts_relaxed": {"by the learned potential": 20, "by DFT": 2}, "in_ωB97X-D3(BJ)": {"parts": [{"part": "Hf", "count": 1, "Hirshfeld_charge_e": 0.72, "Hirshfeld_spin": 0.08}, {"part": "Ph", "count": 1, "distances_Å": {"Hf–C": 2.335}, "Hirshfeld_charge_e": 0.58, "Hirshfeld_spin": 0.9}, {"part": "Cl", "count": 3, "distances_Å": {"Hf–Cl": 2.288}, "Hirshfeld_charge_e": -0.1, "Hirshfeld_spin": 0.0}], "angles_degrees": {"C–Hf–Cl": [104, 105], "Cl–Hf–Cl": [114]}, "zero_point_energy_eV": 2.532, "atoms_Å": "Hf 0.000 0.000 0.000; C 2.743 0.892 0.877; C 3.603 0.001 1.527; C 4.021 -1.169 0.877; C 3.595 -1.486 -0.422; C 2.736 -0.618 -1.106; C 2.257 0.471 -0.367; H 2.432 1.834 1.343; H 3.966 0.238 2.531; H 4.726 -1.836 1.382; H 3.952 -2.392 -0.918; H 2.420 -0.817 -2.135; Cl -0.855 -0.479 -2.067; Cl -0.849 1.898 0.953; Cl 0.040 -1.800 1.416"}}, {"species": "HfPhCl3⁻", "spin": "doublet", "⟨S²⟩_in_ωB97M-V": 0.75, "starts_relaxed": {"by the learned potential": 20, "by DFT": 2}, "in_ωB97X-D3(BJ)": {"parts": [{"part": "Hf", "count": 1, "Hirshfeld_charge_e": 0.42, "Hirshfeld_spin": 0.8}, {"part": "Ph", "count": 1, "distances_Å": {"Hf–C": 2.269}, "Hirshfeld_charge_e": -0.46, "Hirshfeld_spin": 0.09}, {"part": "Cl", "count": 2, "distances_Å": {"Hf–Cl": 2.423}, "Hirshfeld_charge_e": -0.31, "Hirshfeld_spin": 0.04}, {"part": "Cl", "count": 1, "distances_Å": {"Hf–Cl": 2.421}, "Hirshfeld_charge_e": -0.34, "Hirshfeld_spin": 0.04}], "angles_degrees": {"C–Hf–Cl": [96, 129], "Cl–Hf–Cl": [101, 141]}, "zero_point_energy_eV": 2.531, "atoms_Å": "Hf 0.000 0.000 0.000; C 2.865 -0.395 1.486; C 4.227 -0.674 1.638; C 4.980 -1.123 0.548; C 4.345 -1.291 -0.687; C 2.982 -1.008 -0.824; C 2.188 -0.543 0.252; H 2.308 -0.049 2.364; H 4.705 -0.544 2.616; H 6.047 -1.343 0.661; H 4.917 -1.648 -1.551; H 2.519 -1.156 -1.805; Cl -0.325 -1.263 -2.042; Cl -0.998 2.119 -0.611; Cl -0.536 -0.089 2.361"}}], "run_times": ["ωB97X-D3(BJ) relaxations of a neutral species, with its vibrations, and its single points in four functionals and with spin–orbit coupling, and its ions at that structure, its Hartree–Fock orbitals and its dipole in small fields, in PySCF (15 atoms): 1,118 s on 16 vCPUs (AMD EPYC).", "search over the ions' shapes, conformers and spins, with the learned potential OrbMol-v2, 4 runs (4 to 15 atoms): 16 to 102 s each on 4 vCPUs (AMD EPYC).", "ωB97X-D3(BJ) relaxations of a cation, with its vibrations, and its single points in four functionals and with spin–orbit coupling, in PySCF (15 atoms): 798 s on 16 vCPUs (AMD EPYC).", "ωB97X-D3(BJ) relaxations of an anion, with its vibrations, and its single points in four functionals and with spin–orbit coupling, in PySCF (15 atoms): 1,569 s on 16 vCPUs (AMD EPYC).", "ωB97X-D3(BJ) relaxations of a neutral species, with its vibrations, and its single points in four functionals and with spin–orbit coupling, and its ions at that structure, its Hartree–Fock orbitals and its dipole in small fields, in PySCF, 3 runs (1 to 11 atoms): 20 to 1,164 s each on 4 vCPUs (AMD EPYC).", "ωB97X-D3(BJ) relaxations of a cation, with its vibrations, and its single points in four functionals and with spin–orbit coupling, in PySCF, 3 runs (1 to 11 atoms): 14 to 620 s each on 4 vCPUs (AMD EPYC).", "ωB97X-D3(BJ) relaxations of an anion, with its vibrations, and its single points in four functionals and with spin–orbit coupling, in PySCF, 3 runs (1 to 11 atoms): 13 to 726 s each on 4 vCPUs (AMD EPYC, Intel Xeon).", "search over shapes, conformers and spins, with the learned potential OrbMol-v2 (14 atoms): 26 s on 4 vCPUs (AMD EPYC).", "ωB97X-D3(BJ) relaxations of a neutral species, with its vibrations, and its single points in four functionals and with spin–orbit coupling, and its ions at that structure, its Hartree–Fock orbitals and its dipole in small fields, in PySCF (14 atoms): 2,030 s on 8 vCPUs (Intel Xeon).", "ωB97X-D3(BJ) relaxations of a cation, with its vibrations, and its single points in four functionals and with spin–orbit coupling, in PySCF (14 atoms): 1,577 s on 8 vCPUs (AMD EPYC).", "ωB97X-D3(BJ) relaxations of an anion, with its vibrations, and its single points in four functionals and with spin–orbit coupling, in PySCF (14 atoms): 1,774 s on 8 vCPUs (AMD EPYC)."]}